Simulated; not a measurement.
{"material": "amorphous SiO₂/largely crystalline HfO₂ with an oxide layer of 75% Yb and 25% Ba", "family": "dipole layers between amorphous silica and largely crystalline hafnia", "design": {"dopant": "Ba", "codopant": "Yb", "share": 75}, "added_cations_1e14_per_cm2": {"Ba": 1.81, "Yb": 5.44}, "method": "Learned potentials made this structure. NEP89 quenched the two films, and PET-MAD relaxed them, and then, with every mass set to 25 u, melted the middle of the stack at 5000 K, held it at 3200 K for 4.5 ps, cooled it to 1400 K in 9 ps and then to 100 K, and relaxed it. r²SCAN in VASP at 420 eV (PAW, Γ point, dipole correction) then relaxed it for up to 12 steps, towards 0.12 eV/Å. Atoms tagged 0 stayed where the potentials put them, and those tagged 2 moved as one body. A threshold shift is the vacuum step of a blank, which is the same stack with a layer of HfO₂, less this stack's. The learned potential is poor for open 4f shells, so it melted Lu in place of Yb, and only the DFT relaxation tells the two apart. There Yb is trivalent, with its 4f electrons held in the core, so their levels are left out of the gap. Our DFT code has no PAW file of Eu, Gd or Yb with 4f in the core, so VASP calculated these cells. The undoped ones are our DFT code's.", "check_against_measurements": "This method missed its check: for six elements, differences between mean shifts were 0.32 V off, where 0.25 was allowed and predicting no change gives 0.44. That supports a large change's direction, and not its size. The other quantities are unchecked. No measured shift was compared for Ba. No measured shift was compared for Yb.", "limits": "There is no silicon channel, gate metal or fixed charge, and the layer was put at the interface by hand. The potentials have no explicit long-range electrostatics. PET-MAD's energies favour large dipoles more than r²SCAN's do, so it probably exaggerates differences between layers. The slab's free faces can set its gap. The melt's height is fixed by an assumed volume for each oxide, which the added thickness mostly repeats.", "note": "This is one small glass. Its step scatters from glass to glass by 0.6 to 1.2 V, depending on the layer, so only the mean of many is a prediction. A state's shares are of its weight inside VASP's PAW spheres, and another division would give other shares.", "zero_of_the_shifts": "The blank only adds HfO₂ to HfO₂, which should shift nothing, yet its vacuum step lies 0.26 ± 0.05 V from that of the stack with no layer, for an unknown cause. So the zero of these shifts is unsure by about that much, and those from the blank were mostly more negative than the measured ones.", "threshold_shift_of_all_cells_V": {"mean": -0.688, "standard_error": 0.084, "cells": 128, "mean_from_the_stack_with_no_layer": -0.423}, "r2SCAN": {"vacuum_step_hafnia_less_silica_eV": -2.076, "slab_gap_eV": 3.559, "highest_filled_state_shares": {"O": 0.94, "Si": 0.0, "Hf": 0.02, "Yb": 0.04, "Ba": 0.01}, "lowest_empty_state_shares": {"O": 0.15, "Si": 0.0, "Hf": 0.84, "Yb": 0.0, "Ba": 0.0}, "threshold_shift_V": 1.308, "largest_force_left_eV_per_angstrom": 0.407, "dopants": {"Ba": {"effective_coordination_number": 6.16, "oxygen_bond_angstrom": 2.781, "share_of_its_oxygens_on_Si": 0.67, "share_of_its_oxygens_on_Hf": 0.5}, "Yb": {"effective_coordination_number": 5.26, "oxygen_bond_angstrom": 2.202, "share_of_its_oxygens_on_Si": 0.46, "share_of_its_oxygens_on_Hf": 0.64}}, "Si_O_Si_bridges": 39, "oxygens_on_one_Si": 18, "O_O_bonds": 0}, "structure_from_the_learned_potentials": {"cell_angstrom": [10.5, 10.5, 29.0], "elements": "O Si Si O O Si Si O O Si O O O O O O Si Si O O O O O Si O O O O O Si O O Si Si Si O O O O O Si O Si O O Si O Si O O O O O O Si Si Si O Si O Si O O O O O Si Si Si O O O O O Hf O O O O O Hf O Hf O Hf O O O O Hf O O O O O Hf O Hf Hf O Hf O O Hf Hf O O O O Hf O O Hf O O Hf Hf O Hf Hf O Hf Hf O O O Hf O O O O Hf O Hf O O Hf Hf O O O O O O Yb Ba O O O O Yb Yb Yb O Ba O O O O O O Yb Yb", "tags": "1000100101101101111100110000111110100111001011001001100111001011001001112222122121212212112222211222212112121122122112121111112121122112221111111111111111111111111", "positions_angstrom": [[8.34, 7.01, 13.634], [0.858, 0.258, 6.467], [0.683, 7.931, 6.119], [0.767, 7.976, 7.749], [5.038, 8.919, 11.597], [5.648, 7.048, 6.374], [1.409, 3.101, 6.532], [2.887, 4.604, 13.509], [6.904, 7.275, 5.322], [0.595, 1.18, 11.893], [6.595, 8.724, 14.765], [8.52, 2.298, 7.995], [4.791, 3.513, 11.688], [6.446, 6.976, 11.114], [2.857, 6.079, 7.839], [10.309, 2.487, 12.411], [1.902, 4.499, 14.855], [4.452, 4.049, 13.222], [9.612, 7.536, 10.984], [3.181, 6.621, 10.502], [10.346, 3.455, 6.274], [1.143, 9.414, 5.585], [3.808, 2.107, 9.592], [9.375, 9.171, 10.875], [4.306, 6.373, 5.718], [8.108, 4.556, 6.773], [7.948, 8.412, 7.406], [8.141, 2.042, 5.521], [7.818, 9.33, 11.375], [7.611, 2.578, 9.335], [9.396, 4.989, 11.319], [0.688, 5.99, 9.514], [4.93, 2.126, 10.796], [8.178, 8.204, 5.785], [6.438, 8.579, 10.859], [1.36, 10.481, 7.99], [1.685, 6.778, 5.591], [1.478, 1.68, 10.582], [6.317, 9.248, 9.385], [1.901, 9.1, 10.077], [8.206, 0.493, 6.075], [6.148, 6.028, 7.522], [9.114, 3.399, 11.796], [6.993, 0.261, 7.17], [8.935, 4.958, 16.242], [8.123, 8.242, 14.617], [1.627, 2.932, 8.119], [8.802, 3.104, 6.598], [9.844, 9.462, 9.357], [5.395, 8.51, 7.103], [6.852, 3.969, 9.024], [8.788, 2.598, 10.431], [4.849, 2.965, 14.337], [9.749, 0.4, 6.589], [2.838, 5.842, 6.245], [2.3, 2.723, 9.572], [9.716, 6.136, 10.136], [4.624, 0.971, 11.842], [6.639, 9.308, 7.838], [1.596, 1.596, 5.899], [8.773, 6.36, 16.982], [2.412, 4.269, 5.959], [5.292, 5.466, 13.239], [6.374, 1.789, 10.054], [9.667, 7.594, 5.596], [8.064, 9.692, 5.08], [2.33, 5.787, 9.429], [0.899, 9.18, 8.84], [7.376, 5.182, 8.09], [8.535, 5.956, 9.007], [9.98, 6.629, 18.1], [2.449, 4.257, 10.031], [4.755, 6.499, 22.108], [4.425, 8.248, 23.919], [3.277, 9.999, 23.493], [7.234, 4.749, 23.873], [8.221, 4.729, 19.846], [9.678, 8.252, 23.916], [7.277, 10.002, 21.914], [6.117, 1.921, 16.618], [0.613, 1.249, 22.387], [7.361, 6.342, 17.802], [5.87, 4.748, 22.395], [0.364, 8.171, 20.269], [3.28, 2.998, 23.491], [1.982, 4.754, 23.869], [3.267, 2.296, 18.119], [7.283, 6.493, 21.912], [5.552, 10.387, 18.837], [9.367, 9.854, 19.952], [4.753, 2.999, 22.1], [4.751, 10.002, 22.109], [10.004, 6.502, 22.104], [1.98, 1.249, 23.859], [9.678, 4.754, 23.92], [3.986, 9.953, 19.91], [2.568, 9.753, 18.58], [8.533, 6.499, 23.496], [5.868, 1.251, 22.398], [9.676, 1.245, 23.915], [8.531, 3.0, 23.502], [3.006, 8.711, 13.303], [2.027, 3.003, 21.907], [4.085, 3.005, 19.906], [2.228, 9.989, 14.631], [7.283, 2.999, 21.915], [4.6, 8.058, 20.255], [10.003, 3.003, 22.111], [0.135, 4.838, 20.368], [9.637, 3.136, 19.677], [9.997, 9.999, 22.098], [7.236, 8.249, 23.865], [2.634, 4.681, 17.592], [2.027, 9.996, 21.906], [2.032, 6.498, 21.907], [7.047, 1.207, 18.279], [9.224, 6.465, 20.029], [4.422, 1.253, 23.919], [4.253, 2.266, 16.21], [3.28, 6.498, 23.494], [2.712, 4.498, 19.652], [9.867, 3.12, 16.216], [3.574, 6.273, 20.232], [1.051, 9.105, 15.932], [7.929, 10.213, 17.279], [2.815, 6.701, 18.407], [0.618, 4.753, 22.392], [5.927, 2.592, 19.364], [1.984, 8.251, 23.864], [2.578, 3.394, 15.87], [4.582, 4.437, 17.421], [8.531, 9.998, 23.495], [7.234, 1.253, 23.874], [9.63, 10.36, 16.183], [8.257, 8.252, 19.881], [4.424, 4.745, 23.914], [0.617, 8.252, 22.388], [5.866, 8.25, 22.395], [8.745, 7.738, 16.103], [0.416, 3.944, 14.666], [0.4, 1.39, 20.213], [0.615, 1.267, 16.335], [3.656, 0.444, 15.557], [8.39, 1.111, 19.85], [1.188, 8.155, 17.983], [5.951, 8.41, 17.21], [3.735, 1.245, 20.661], [8.387, 2.9, 17.981], [5.169, 4.956, 20.245], [7.871, 3.564, 12.774], [6.644, 4.405, 18.397], [4.181, 7.058, 12.226], [7.361, 5.663, 12.547], [10.356, 9.922, 18.209], [6.866, 0.918, 13.921], [1.978, 5.75, 15.917], [9.036, 9.587, 14.402], [0.479, 3.317, 18.055], [8.811, 1.635, 15.465], [1.707, 0.619, 12.965], [10.137, 10.371, 11.701], [3.163, 9.998, 11.503], [1.429, 1.147, 18.309]]}, "structure_after_r2SCAN": {"cell_angstrom": [10.5, 10.5, 29.0], "elements": "O Si Si O O Si Si O O Si O O O O O O Si Si O O O O O Si O O O O O Si O O Si Si Si O O O O O Si O Si O O Si O Si O O O O O O Si Si Si O Si O Si O O O O O Si Si Si O O O O O Hf O O O O O Hf O Hf O Hf O O O O Hf O O O O O Hf O Hf Hf O Hf O O Hf Hf O O O O Hf O O Hf O O Hf Hf O Hf Hf O Hf Hf O O O Hf O O O O Hf O Hf O O Hf Hf O O O O O O Yb Ba O O O O Yb Yb Yb O Ba O O O O O O Yb Yb", "tags": "1000100101101101111100110000111110100111001011001001100111001011001001112222122121212212112222211222212112121122122112121111112121122112221111111111111111111111111", "positions_angstrom": [[8.372, 6.666, 13.306], [0.858, 0.258, 6.467], [0.683, 7.931, 6.119], [0.767, 7.976, 7.749], [5.116, 8.898, 11.611], [5.648, 7.048, 6.374], [1.409, 3.101, 6.532], [2.985, 4.382, 13.312], [6.904, 7.275, 5.322], [0.678, 1.138, 11.817], [6.759, 8.452, 14.474], [8.52, 2.298, 7.995], [4.984, 3.52, 11.51], [6.444, 6.926, 10.964], [2.857, 6.079, 7.839], [10.43, 2.467, 12.337], [2.078, 4.272, 14.697], [4.567, 3.944, 13.057], [9.694, 7.51, 10.93], [3.204, 6.637, 10.497], [10.346, 3.455, 6.274], [1.143, 9.414, 5.585], [3.868, 2.1, 9.469], [9.422, 9.137, 10.854], [4.306, 6.373, 5.718], [8.108, 4.556, 6.773], [7.948, 8.412, 7.406], [8.141, 2.042, 5.521], [7.856, 9.261, 11.349], [7.632, 2.566, 9.317], [9.454, 4.906, 11.221], [0.733, 5.935, 9.479], [4.986, 2.092, 10.668], [8.178, 8.204, 5.785], [6.468, 8.533, 10.815], [1.36, 10.481, 7.99], [1.685, 6.778, 5.591], [1.56, 1.65, 10.516], [6.319, 9.266, 9.38], [1.879, 9.071, 10.083], [8.206, 0.493, 6.075], [6.148, 6.028, 7.522], [9.209, 3.333, 11.737], [6.993, 0.261, 7.17], [8.94, 4.495, 16.153], [8.26, 7.891, 14.301], [1.627, 2.932, 8.119], [8.802, 3.104, 6.598], [9.839, 9.467, 9.329], [5.395, 8.51, 7.103], [6.852, 3.969, 9.024], [8.82, 2.525, 10.397], [5.064, 2.834, 14.105], [9.749, 0.4, 6.589], [2.838, 5.842, 6.245], [2.359, 2.718, 9.532], [9.766, 6.103, 10.097], [4.633, 0.982, 11.742], [6.639, 9.308, 7.838], [1.596, 1.596, 5.899], [8.976, 6.018, 16.716], [2.412, 4.269, 5.959], [5.321, 5.399, 13.18], [6.414, 1.709, 9.948], [9.667, 7.594, 5.596], [8.064, 9.692, 5.08], [2.374, 5.778, 9.427], [0.899, 9.18, 8.84], [7.376, 5.182, 8.09], [8.554, 5.944, 8.991], [10.291, 6.282, 17.706], [2.538, 4.243, 10.015], [5.375, 6.11, 21.669], [5.045, 7.86, 23.48], [3.896, 9.61, 23.054], [7.854, 4.36, 23.433], [8.675, 4.318, 19.38], [10.298, 7.863, 23.477], [7.896, 9.614, 21.474], [6.476, 1.64, 16.32], [1.233, 0.86, 21.947], [7.625, 6.092, 17.645], [6.489, 4.36, 21.955], [0.918, 7.798, 19.851], [3.899, 2.61, 23.051], [2.602, 4.366, 23.43], [3.6, 2.023, 17.844], [7.902, 6.104, 21.472], [5.908, 10.016, 18.498], [9.859, 9.487, 19.612], [5.372, 2.61, 21.661], [5.371, 9.613, 21.669], [10.624, 6.114, 21.664], [2.6, 0.86, 23.42], [10.297, 4.366, 23.48], [4.351, 9.588, 19.595], [2.979, 9.398, 18.2], [9.152, 6.111, 23.057], [6.487, 0.862, 21.958], [10.295, 0.856, 23.475], [9.151, 2.611, 23.062], [3.08, 8.712, 13.224], [2.647, 2.614, 21.467], [4.545, 2.645, 19.575], [2.333, 10.005, 14.58], [7.903, 2.611, 21.476], [5.07, 7.737, 19.894], [10.623, 2.614, 21.672], [0.579, 4.42, 19.96], [10.028, 2.707, 19.327], [10.617, 9.61, 21.659], [7.856, 7.86, 23.426], [3.004, 4.357, 17.342], [2.647, 9.608, 21.467], [2.651, 6.11, 21.467], [7.408, 0.765, 17.932], [9.662, 6.038, 19.68], [5.042, 0.865, 23.48], [4.617, 2.099, 15.951], [3.899, 6.109, 23.055], [3.191, 4.189, 19.36], [10.083, 2.729, 15.961], [4.153, 5.921, 19.83], [1.303, 8.687, 15.642], [8.215, 9.757, 16.93], [3.325, 6.368, 18.054], [1.238, 4.364, 21.953], [6.364, 2.224, 18.983], [2.604, 7.862, 23.424], [2.817, 3.127, 15.63], [4.946, 4.06, 17.029], [9.15, 9.61, 23.056], [7.853, 0.865, 23.435], [9.884, 9.907, 15.839], [8.8, 7.861, 19.624], [5.044, 4.356, 23.474], [1.237, 7.864, 21.949], [6.485, 7.862, 21.955], [8.914, 7.308, 15.739], [0.573, 3.783, 14.551], [0.893, 0.947, 19.815], [1.019, 0.792, 15.78], [3.893, 0.284, 15.456], [8.816, 0.692, 19.474], [1.596, 7.753, 17.63], [6.076, 8.01, 16.859], [4.276, 0.877, 20.341], [8.781, 2.403, 17.65], [5.684, 4.562, 19.836], [7.949, 3.431, 12.705], [7.127, 3.971, 17.852], [4.218, 7.053, 12.233], [7.282, 5.418, 12.243], [10.732, 9.559, 17.818], [7.108, 0.661, 13.621], [2.23, 5.501, 15.772], [9.25, 9.175, 14.086], [0.796, 2.835, 17.685], [9.124, 1.21, 15.184], [1.799, 0.57, 12.861], [10.154, 10.375, 11.658], [3.223, 9.958, 11.441], [1.824, 0.75, 17.826]]}, "run_times": ["melt and quench of 2 cells with the learned potential PET-MAD, 64 runs (163 atoms): 3,443 to 9,035 s each on 4 vCPUs (AMD EPYC, Intel Xeon).", "r²SCAN relaxation in VASP, 128 runs (163 atoms): 1,469 to 5,126 s each on 16 vCPUs (AMD EPYC, Intel Xeon).", "HSE06 single point in VASP, 4 runs (163 atoms): 1,320 to 2,649 s each on 16 vCPUs (AMD EPYC, Intel Xeon)."]}